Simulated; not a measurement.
{"formula": "BaNbSbO6", "space_group": "P-31c", "property": "point defect", "of": {"defect": "Nb vacancy"}, "method": {"name": "HSE06 supercell at one k-point, with the atoms held where r²SCAN left them after a search in PBEsol, and corrected for its size", "program": "VASP 6.6.1, with our DFT code for the band gap and the permittivities, and pydefect 0.10.1 for the correction"}, "notes": ["Charges from +3 to −5 were calculated, in a supercell of 72 atoms whose images lie 10.7 Å apart. There, at one mean-value k-point, away from Γ, VASP relaxed 71 defect structures with PBEsol, and then, with r²SCAN, the best at each charge that the defect held. A relaxation stops, often at its first step in the second functional, once it is predicted to gain under 4 meV more in the first or 8 meV in the second, and that gain is counted. One that runs out of steps may have up to 50 meV left. The size correction (after Kumagai and Oba) uses a static permittivity of 12.2 to 15.5 by axis.", "Only the nearest neighbours are listed, so longer bonds may be left out.", "In such a compound of Nb, HSE06's gap may be too wide as well as too narrow, and the levels' depths err with it.", "The remaining notes are on the crystal's structure and ground state.", "In a wide-gap oxide of Ti, V, Nb, Ta, Mo or W, the gap in r²SCAN is typically 0 to 15% below the measured edge of absorption, by our tests."], "caution": "Some of these results are doubtful; see the notes after them.", "values": {"host_band_gap_eV": 4.21, "stable_charges": null, "transition_levels": [{"charges": "+3/+2", "above_valence_band_eV": null, "below_conduction_band_eV": null}, {"charges": "+2/0", "above_valence_band_eV": null, "below_conduction_band_eV": null}, {"charges": "0/-1", "above_valence_band_eV": 2.41, "below_conduction_band_eV": 1.8}, {"charges": "-1/-3", "above_valence_band_eV": null, "below_conduction_band_eV": null}, {"charges": "-3/-5", "above_valence_band_eV": null, "below_conduction_band_eV": null}]}, "structure": {"cell": {"a": 5.368, "c": 11.401}, "sites": [["Ba", "2b", 0, 0, 0], ["Nb", "2c", "1/3", "2/3", 0.25], ["Sb", "2d", "2/3", "1/3", 0.25], ["O", "12i", 0.0012, 0.393, 0.6523]], "relaxed_in": "r²SCAN", "starting_structure": "a calculated one from the Alexandria database"}, "ground_state": {"method": "r²SCAN", "program": "our DFT code", "energy_above_hull_meV_per_atom": 47, "magnetic_order": "none"}, "notes_on_the_results": {"notes": ["VASP then ran HSE06 on ten of the defect's structures and on the perfect cell, with the atoms held. Those are the states that were stable in r²SCAN or might become so, and the hybrid hasn't tested any other charge. The valence-band top is the perfect cell's highest level, moved by r²SCAN's step from its k-point to the true top, and the gap of 4.2 eV is HSE06's by our DFT code. These values leave out spin–orbit coupling, which hardly changes the ground state's gap.", "The study in r²SCAN has these doubts. At a charge of +2, but for the move of the valence-band top to HSE06's, holes are bound hardly more deeply than in the perfect crystal, if at all, and may lie on the host. So that charge isn't counted. The closed shell at a charge of +1 came out unstable beside a stable open one, from whose structure it wasn't started. So a lower form or spin of it may have been missed, and its energy and levels aren't settled. That charge may be the lowest in mid-gap, so the energy there isn't settled. With the Fermi level at the conduction-band bottom, Sb on Nb's site and a distant vacancy of Sb together cost 3.4 eV less, so there this vacancy may turn into such a pair. Whether a charge more positive than +1 is stable isn't known, since that turns on an energy that this method can't give. The hybrid ran only on its structures, so a level beside a charge of +2 and +1 isn't settled here either.", "A hybrid can put a charge's structures and spins in another order than r²SCAN does, and tends to favour bonds between anions. So any other one that r²SCAN had relaxed was to be repeated too, if by r²SCAN's differences of energy it would come within 0.2 eV of being stable in HSE06, or within 0.8 eV where it has more such bonds than r²SCAN's choice. None came so near.", "As the Fermi level rises through the gap, the defect's charge seems to go from +3 to +2, then 0, then −1, then −3, then −5. (+2/0) isn't settled, and came out 1.53 eV above the valence-band top and 2.67 eV below the conduction-band bottom. It takes more than one electron at once (negative U), and there the charge +1 lies 0.12 eV higher. (0/−1) lies 2.41 eV above the valence-band top and 1.80 eV below the conduction-band bottom.", "At a charge of −5, its 6 nearest O (at first 2.00 Å away) move by 0.2 to 0.5 Å outwards. At a charge of −3, one O atom nearby moves 1.0 Å, and then has 1 O at 1.49 Å, while 7 other O atoms move 0.5 to 0.8 Å. At a charge of −1, one O atom nearby moves 1.8 Å, into the empty site, and then has 2 O at 1.47 to 1.51 Å. At a charge of 0, with one unpaired electron and 85% of the atoms' spin on two O, one O atom nearby moves 1.8 Å, and then has 2 O at 1.32 to 1.43 Å, while one other O atom moves 0.9 Å. At a charge of +2, with one unpaired electron and 93% of the atoms' spin on two O, one O atom nearby moves 1.9 Å, into the empty site, and then has 2 O at 1.42 to 1.49 Å, while one other O atom moves 1.3 Å, and 5 atoms have between them formed 3 O–O bonds of 1.33 to 1.49 Å.", "At a charge of −4, HSE06 leaves a force of 1.7 eV/Å, net of any in the perfect cell, on an atom of a localised state that misses being stable by 0.01 eV, so that state might gain up to some tenths of an eV by relaxing.", "At a charge of 0 at least one starting structure didn't settle, or rearranged the whole cell, and is left out. At a charge of −3 or above, the vacancy's holes can bond the anions around it in many ways. So further starting structures brought those anions together, or moved one towards the empty site. The most promising new structures, if any, were also relaxed in r²SCAN, and count where it finds them clearly lower. A still lower one isn't ruled out. That near the conduction-band bottom, and at so high a charge, (−3/−5) may not lie in the gap at all, given the error of the correction for the cell's size. At a charge of −5 the correction for the cell's size is 5.3 eV. It takes the charge as a point, and hasn't been tested here at so high a charge, so what rests on that state is less sure than usual. Not every starting structure settled in the search for a distortion that traps a hole at a charge of −5, so a lower state at a charge of −4 may have been missed.", "Separate calculations, on this crystal or similar ones, suggest that, at a charge of +3, +2, +1, 0, −1, −2, −3, −4 or −5, the vacancy may have a lower structure than this search found. So the values that this is estimated to change most aren't given, and others may be off by some tenths of an eV. The other values and notes are for the structures that were found, which may persist behind a barrier that wasn't calculated."], "on_the_method": {"known_error": "This sort of defect wasn't checked systematically, but donors' levels deeper than 0.1 eV were 0.3 eV from measured ones on average, and anion vacancies' 0.5 eV."}}, "run_times": {"this_property": ["Our DFT code, r²SCAN single point (18 atoms, 48 k-points): 11 s on 4 vCPUs (AMD EPYC).", "Our DFT code, HSE06 single point (18 atoms, 32 k-points): 29 s on 16 vCPUs (AMD EPYC).", "Our DFT code, r²SCAN single point with band energies (18 atoms, 75 k-points, bands at 4 k-points): 9 s on 4 vCPUs (AMD EPYC).", "Our DFT code, r²SCAN DFPT Γ-point phonons, permittivity and Born charges with their ground state (18 atoms, 48 k-points, further k-points of its own for the field's response): 33 s on 16 vCPUs (AMD EPYC).", "pydefect, finite-size charge corrections, 100 runs: 2 to 4 s each on 4 vCPUs, summing to 4.2 min.", "Its runs, timed or not, include those on the perfect crystal, and the semilocal search for the defect's structures."]}}